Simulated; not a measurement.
{"formula": "C13H11CdCl2NO5", "space_group": "P2_1", "property": "surface energy and band edges", "of": {"face": "(1 1 -1)", "terminations": ["H (out of C2H2), with H (out of H2O) at 0.82 Å, C (out of C2HON) at 1.00 Å, CH (out of C2H2O) at 1.49 Å, HCl at 1.69 Å, HN (out of CdH2NCl) at 1.84 Å, O at 2.12 Å, CH2O at 2.56 Å, O at 2.71 Å, CH at 2.83 Å, C2H at 3.06 Å, 2 C at 3.29 Å, O at 3.41 Å, C3H at 3.59 Å, C at 3.75 Å, CO at 4.02 Å, CdCHO (out of CdCHOCl) at 4.23 Å and C2OCl at 4.45 Å beneath it as cut", "Cl (out of CdCHOCl), with H at 2.16 Å, CdHCl (out of CdH2NCl) at 2.34 Å, CHO (out of C2H2O) at 2.79 Å, H at 2.94 Å, CHON (out of C2HON) at 3.13 Å, HO (out of H2O) at 3.33 Å, H at 3.58 Å, H at 3.77 Å, C at 3.88 Å, C at 4.01 Å, C2H (out of C2H2) at 4.17 Å and 2 C at 4.32 Å beneath it as cut"]}, "method": {"name": "r²SCAN+rVV10 on a slab", "program": "dft"}, "notes": ["The cut isn't flat, but goes round some atoms.", "The slab's two sides differ, so its energy and stress are their means, and any pair of numbers is in the order of the terminations.", "The slab is bare and stoichiometric. A learned potential (PET-OMat) chose its cut.", "The remaining notes are on the crystal's structure and ground state.", "The gap in r²SCAN+rVV10 is typically 20 to 30% too narrow, by our tests."], "caution": "Some of these results are doubtful; see the notes after them.", "values": {"mean_surface_energy_J_per_m2": null, "ionisation_energy_eV": null, "electron_affinity_eV": null}, "structure": {"cell": {"a": 7.793, "b": 6.932, "c": 13.344, "beta": 103.75}, "sites": [["N", "2a", 0.0196, 0.0109, 0.3473], ["H", "2a", 0.0558, 0.29, 0.3005], ["H", "2a", 0.0222, 0.2329, 0.6082], ["H", "2a", 0.1354, 0.0152, 0.4036], ["H", "2a", 0.0897, 0.9139, 0.125], ["H", "2a", 0.2195, 0.4414, 0.1104], ["H", "2a", 0.2374, 0.7924, 0.8268], ["H", "2a", 0.3188, 0.2126, 0.7304], ["H", "2a", 0.3365, 0.0906, 0.8855], ["H", "2a", 0.3971, 0.3299, 0.2487], ["H", "2a", 0.3714, 0.5524, 0.2476], ["H", "2a", 0.3709, 0.5871, 0.9912], ["Cd", "2a", 0.4909, 0.6944, 0.4961], ["C", "2a", 0.0252, 0.0044, 0.9178], ["C", "2a", 0.0323, 0.6672, 0.7117], ["C", "2a", 0.0782, 0.3506, 0.6587], ["C", "2a", 0.1931, 0.6649, 0.7816], ["C", "2a", 0.196, 0.0008, -0.0031], ["C", "2a", 0.2079, 0.9512, 0.0998], ["C", "2a", 0.241, 0.3428, 0.7271], ["C", "2a", 0.3015, 0.5022, 0.7895], ["C", "2a", 0.3478, 0.0523, 0.9653], ["C", "2a", 0.3713, 0.9552, 0.17], ["C", "2a", 0.3851, 0.9392, 0.2842], ["C", "2a", 0.4756, 0.5024, 0.8628], ["C", "2a", 0.4891, 0.552, 0.9656], ["O", "2a", 0.0158, 0.0562, 0.8292], ["O", "2a", 0.1126, 0.4443, 0.0488], ["O", "2a", 0.3856, 0.4429, 0.2039], ["O", "2a", 0.3781, 0.7758, 0.3239], ["O", "2a", 0.403, 0.0984, 0.3313], ["Cl", "2a", 0.2487, 0.4369, 0.4672], ["Cl", "2a", 0.2951, 0.9455, 0.5621]], "relaxed_in": "r²SCAN+rVV10", "starting_structure": "a measured one from the Crystallography Open Database", "slab": {"atoms": 264, "thickness_A": 20.2, "surface_cell": {"a": 10.43, "b": 13.76, "gamma": 75.5}}}, "ground_state": {"method": "r²SCAN+rVV10", "program": "dft", "energy_above_hull_meV_per_atom": 168, "magnetic_order": "none"}, "notes_on_the_results": {"notes": ["As cut, the slab has an electric field inside, from a polar cut or from charge that passes between its sides, and it wasn't relaxed. Another termination of this face needn't have one. Such a field tilts a slab's levels, and makes its energy depend on its thickness. So its figures are unreliable, and none is given as a value.", "The cut breaks 1.4 Cd–Cl (2.59 to 2.64 Å) and 0.7 Cd–O (2.35 Å) bonds per nm², besides 1.4 H–Cl (2.24 Å) contacts and 1.4 H···O (1.85 to 1.94 Å) hydrogen bonds, for the two new faces together.", "The remaining notes are on the crystal's structure and ground state.", "Its volume ends 7% smaller than in the measured structure from which it began. The calculation leaves out thermal and zero-point expansion."], "on_the_method": {"known_error": "None applies, since it gives no value."}}, "run_times": {"this_property": ["The learned potential PET-OMat, first guess at the structure, which DFT may not use (66 atoms): 51 s on 4 vCPUs (AMD EPYC).", "The learned potential PET-OMat, screening and relaxations of candidate slabs, 9 runs: from 7 s (at most 128 atoms) to 17 min (at most 200 atoms, 12 faces) on 16 vCPUs, summing to 40 min.", "r²SCAN+rVV10 single point, 16 runs: from 16 s (66 atoms, 18 k-points) to 2.1 min (264 atoms, 4 k-points, cell with vacuum) on 16 vCPUs (Intel Xeon), summing to 14 min.", "r²SCAN+rVV10 relaxation in a fixed cell, 4 runs (cell with vacuum): from 73 s (66 atoms, 9 k-points, 10 steps) to 4.7 min (198 atoms, 6 k-points, 15 steps) on 16 vCPUs (Intel Xeon), summing to 11 min.", "r²SCAN+rVV10 single point with band energies, 4 runs: from 13 s (66 atoms, 12 k-points, bands at 1 k-point) to 4.0 min (198 atoms, 6 k-points, bands at 14 k-points, cell with vacuum) on 16 vCPUs (Intel Xeon), summing to 6.6 min.", "HSE06 single point with band energies (66 atoms, 12 k-points, bands at 3 k-points): 1.8 min on 32 vCPUs (Intel Xeon).", "HSE06 single point, 2 runs (cell with vacuum): 52 s (66 atoms, 4 k-points) and 93 s (132 atoms, 2 k-points) on 16 vCPUs (Intel Xeon).", "Together these used 21 vCPU-hours.", "These runs were for 6 cuts of its faces together."]}}